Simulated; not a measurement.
{"formula": "Ba3ZrNb4O15", "space_group": "P4bm", "property": "orbital make-up of the electronic states", "method": {"name": "r²SCAN, with Löwdin's projections of the states", "program": "our DFT code", "known_error": "In our tests on 61 crystals, our DFT code and VASP agreed within 0.05 eV on a centre and 1 point on a share nine times in ten, but another choice of orbitals often changes a share by 10 to 60% of itself, and typically moves a centre by 0.1 eV, or by 0.3 for an early metal's d and 0.7 for a metal's p."}, "notes": ["Our DFT code projects the states on free atoms' orbitals, made orthogonal by Löwdin's method, and our own script averages over energy, so counts and shares are approximate.", "A shell's centre is the mean energy of the middle 80% of its filled states, over all its element's atoms, and its marks are the means around their 10% and 90% points. Its count includes its share of the bonds, so a formally empty shell has one too.", "What a shell has below the lowest energy that is counted, as in the 2s bands of N, O and F, is left out, so its count can be short.", "Energies are from the valence-band top, and states are counted down to −12 eV, or −17 for Ba 5p. A shell may have gaps between its marks, so its centre is a mean and needn't be a level. Weight in a distant band can pull a mark far out, and the centre too.", "The shares of the highest filled and the lowest empty state are means over any states that are degenerate with them. Those within 0.3 eV can differ, since a flatter band nearby can outweigh that state.", "The rest of the states lies in shells that aren't named, such as most elements' outer s, or in no orbital, as between the atoms. Most metals' empty p shells aren't projected on, so their neighbours' counts and shares take in part of that weight.", "The empty d shell of Ba is projected on for the shares, and not for the counts.", "The d shell of Ba is wide enough to take in part of the neighbours' states, so its weight in the filled states can be too high.", "These states are calculated without spin–orbit coupling, which would split Ba 5p.", "The remaining notes are on the crystal's structure and ground state.", "The gap in r²SCAN is typically 20 to 30% too narrow, by our tests."], "structure": {"cell": {"a": 12.666, "c": 4.074}, "sites": [["Ba", "2a", 0, 0, 0], ["Ba", "4c", 0.1686, 0.6686, -0.0066], ["Zr", "2b", 0.5, 0, 0.479], ["Nb", "8d", 0.0758, 0.2134, 0.5195], ["O", "2b", 0.5, 0, 0.9774], ["O", "4c", 0.2821, 0.7821, 0.4782], ["O", "8d", 0.0109, 0.665, 0.4753], ["O", "8d", 0.0675, 0.8628, 0.4783], ["O", "8d", 0.0803, 0.2059, 0.9751]], "relaxed_in": "r²SCAN", "starting_structure": "a calculated one from the Materials Project"}, "values": {"filled_shells": {"Ba 5p": {"electrons_per_atom": 5.9, "centre_eV": -10.76, "lower_mark_eV": -11.2, "upper_mark_eV": -9.1}, "Zr 4d": {"electrons_per_atom": 1.8, "centre_eV": -2.95, "lower_mark_eV": -4.6, "upper_mark_eV": -1.2}, "Nb 4d": {"electrons_per_atom": 2.5, "centre_eV": -3.82, "lower_mark_eV": -5.1, "upper_mark_eV": -2.2}, "O 2p": {"electrons_per_atom": 5.0, "centre_eV": -2.32, "lower_mark_eV": -4.5, "upper_mark_eV": -0.7}}, "shares_within_0.3_eV_of_the_valence_band_top_percent": {"O 2p": 95, "Zr 4d": 2, "Ba 5d": 1, "Nb 4d": 1, "the rest": 2}, "shares_within_0.3_eV_of_the_conduction_band_bottom_percent": {"Nb 4d": 81, "O 2p": 15, "Ba 5d": 1, "Zr 4d": 1, "the rest": 2}, "shares_of_the_highest_filled_state_percent": {"O 2p": 94, "Nb 4d": 1, "the rest": 5}, "shares_of_the_lowest_empty_state_percent": {"Nb 4d": 84, "O 2p": 13, "Zr 4d": 1, "Ba 5d": 1, "the rest": 1}}, "ground_state": {"method": "r²SCAN", "program": "our DFT code", "energy_above_hull_meV_per_atom": 30, "magnetic_order": "none"}, "notes_on_the_results": {"notes": ["The highest energy at which Ba 5p holds most of the states is −9.99 eV, and the next band begins 4.65 eV above that."]}, "run_times": {"this_property": ["Our DFT code, r²SCAN single point with density of states, 2 runs (46 atoms, 54 k-points, 350-point k-mesh for the density of states): 2.9 to 3.5 min each on 16 vCPUs (AMD EPYC).", "Of these, the runs added for the analysis of the shells (methods run: r²SCAN) used 57 vCPU-minutes.", "Of these, the runs added for the analysis of the band edges (methods run: r²SCAN) used 46 vCPU-minutes.", "A calculation may also rest on runs that weren't added for it."]}}